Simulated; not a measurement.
{"property": "core-level binding energies and their shifts (XPS)", "surface": "hydroxylated monoclinic ZrO₂(-111), with 4.5 bridging OH per nm²", "species": "What this step leaves on the surface.", "step": "Later ligand exchange, on hydroxylated monoclinic ZrO₂(-111), with 4.5 bridging OH per nm²: first HfCl₄ binds at O–H and loses Cl as HCl; and in this step the grafted group loses Cl as HCl to another O–H", "equation": "O–H* + O–HfCl₃* → (O)₂HfCl₂* + HCl", "notation": "A star marks what is bound to the surface. The atoms before a grafted atom count the surface's hydrogens that its ligands have taken, and it may be bonded to more.", "molecules": ["HfCl₄, hafnium tetrachloride", "HCl, hydrogen chloride"], "structure_from": "r²SCAN+rVV10 in our DFT code relaxed it, after a search with a learned potential. Nothing here shows that the step occurs, and the product may have lower forms.", "series": ["Core levels after a step on several surfaces: first HfCl₄ binds at X–H and loses Cl as HCl; and in this step the grafted group loses Cl as HCl to another X–H, changing the surface", "Core levels after a step on hydroxylated monoclinic ZrO₂(-111), with 4.5 bridging OH per nm²: first MCl₄ binds at O–H and loses Cl as HCl; and in this step the grafted group loses Cl as HCl to another O–H, changing the central atom M", "Core levels after a step on hydroxylated monoclinic ZrO₂(-111), with 4.5 bridging OH per nm²: first HfL₄ binds at O–H and loses L as HL; and in this step the grafted group loses L as HL to another O–H, changing the ligand L", "Core levels after a step on hydroxylated monoclinic ZrO₂(-111), with 4.5 bridging OH per nm²: HfCl₄ loses one Cl after another, the first as it arrives from the gas, changing the number of ligands already lost"], "slab": "The slab was cut from the bulk crystal, with 3 trilayers, of which the lowest is held. Water was split on it, at places that were sought with the learned potential PET-MAD and ranked in r²SCAN+rVV10. Its back has the same ending, which is held too. Here its cell has 78 O, 36 Zr, 10 H, Hf and 2 Cl in all, on 1.33 nm², which makes 0.75 of the added species per nm². Every OH bridges two Zr, whereas half of those on the like face of HfO₂ are terminal, so the two differ in their sites as well as their cation.", "definition": "A binding energy is the energy that takes one electron out of that atom's core shell, with the other electrons relaxed and the nuclei held, as in the main line of an X-ray photoelectron spectrum (XPS). It counts from the clean face's vacuum level, with the substrate's own lines held where they are on the clean face, as spectra are aligned in practice. A measured spectrum counts from the sample's Fermi level, and so lies several eV lower, so it's the distances between the lines here, the substrate's included, that compare with one. A shift is this line less the other, so that a positive one is a higher binding energy. Its initial-state part is the change in the depth of the shell's Kohn–Sham level without a hole, and its final-state part is the rest, which is negative where the hole is better screened. Satellites, multiplets and vibrations are left out.", "method": "Plane-wave PAW DFT in VASP 6.6.1, in r²SCAN, HSE06 and PBEsol, all on that one structure, with a cutoff of 450 eV, real-space projectors, Gaussian smearing of 0.05 eV, the Γ point, and the Coulomb kernel cut off across the vacuum. The PAW files are O, Zr_sv, H, Hf_sv_GW and Cl_GW. Each energy is the difference of two self-consistent total energies, with and without the hole (ΔSCF). The hole is spherical and has no spin, and the rest of the core is frozen. The runs have no spin. The electron leaves the slab. Our own classical correction turns the thin slab, with a hole in every cell, into a thick solid with one hole. It treats the hole as a charge in a layered dielectric (after Komsa and Pasquarello, Phys. Rev. Lett. 110, 095505, 2013), whose permittivity is the slab's own answer to a field in r²SCAN. With a hole the bands' fillings are held, with few or no empty bands, so VASP's warnings of too few bands and of their order are expected. The energy is minimised until a step gains under 3 meV, or for at most 16 steps (twice, if those still gain over 30), in PBEsol from the ground state's orbitals, and then in each other functional from the last one's. That aims at the state which grows out of the ground state, though where the hole pulls an empty level down, electrons can drift into it. Charges are Bader's, from critic2, and count the hole's own. They're only a rough guide to a shift, since a hole makes its atom's basin swell, and the border between two atoms of one element moves easily. So a species' gain of Bader electrons overstates what the hole draws from the slab, most of all where its atom is bonded to the surface. A bond here is a distance within about 0.4 Å of the sum of two covalent radii.", "scale": "The calculation gives only differences, so each functional is made to match one measured line of each element, which no shift depends on: Hf 4f7/2 at 14.2 eV from the Fermi level in hafnium (as given by the X-Ray Data Booklet), with HSE06 made to match r²SCAN on HfCl4 gas instead; Cl 2p3/2 at 207.39 eV in HCl gas (as given by Beach, 1985); O 1s at 539.9 eV in H2O gas (as given by Ozaki et al., 2016); Zr 3d5/2 at 178.8 eV from the Fermi level in zirconium (as given by the X-Ray Data Booklet), with HSE06 made to match r²SCAN on ZrCl4 gas instead. ", "known_errors": "Our lab check was on OH, water and small molecules on oxides, half of them on TiO₂. r²SCAN missed 14 measured shifts between two lines of one element in one sample by 0.30 eV on average, or 11% of their mean size (HSE06 by 0.31 eV and PBEsol by 0.29 eV), and by 1.1 at most, and had the right sign in 14 of the 14 of 0.2 eV or more. It missed 4 distances between lines of unlike elements by 0.34 eV on average, or 0.16% (HSE06 by 0.26 eV and PBEsol by 0.53 eV), and by 0.5 at most. That met our own marks. It had no case like this one, with such a species on this sort of substrate, so these values' errors may be larger. A transition metal's own line in a compound is less sure: r²SCAN missed 6 measured shifts of Ti, Cr, Fe and Co between gases by 0.45 eV on average, or 18% (HSE06 by 0.30 eV). The scale of Hf and Zr is set in a metallic crystal, and carries over to other materials less well. On such scales r²SCAN's binding energies of gases were off from measurements by -0.1 to +0.1 eV for Sn, -1.2 to -0.3 eV for Ti, -1.1 to -0.3 eV for Cr, +0.3 to +0.4 eV for Fe and +0.2 to +0.9 eV for Co (at most 0.3%), and no other element was tested. A distance between such a line and another element's has that error too, and shifts between like compounds should be surer. On the molecules by which we chose the PAW files, r²SCAN's shifts differed on average from those of all-electron PySCF, whose whole core relaxes, by 0.04 eV for Hf (2%; 3 molecules; 0.25 eV in the final-state part alone), 0.09 eV for Cl (3%; 7 molecules; 0.03 eV in the final-state part alone), 0.03 eV for O (2%; 8 molecules; 0.05 eV in the final-state part alone) and 0.05 eV for Zr (2%; 4 molecules; 0.05 eV in the final-state part alone). In tests on a few insulators and semiconductors, a line moved by 0.03 eV on average and 0.16 at most with the holes twice as far apart, at the same coverage (21 holes, in PBEsol); by 0.03 eV on average and 0.10 at most with a thicker slab (9 holes, in PBEsol); by 0.01 eV on average and 0.08 at most with a finer k-mesh (15 holes, in PBEsol); by 0.03 eV on average and 0.13 at most with a cutoff of 600 eV and exact projectors (9 holes, in r²SCAN). Between our thin slabs of one compound, the distance of the substrate's own lines from each other varies by up to about 0.4 eV (0.7 in SrTiO₃). No shift of a surface species from a free molecule was checked against measurements, and such a one also has the error of the face's vacuum level. The lines are for this coverage, and include the field of the species in the other cells. In three PBEsol tests outside metals, a quarter of the coverage moved a line by 0.14 to 0.37 eV, or 14 to 27% of the species' change to the vacuum level. A line also depends on its structure: bonds 0.02 Å shorter moved one molecule's Hf 4f by 0.22 eV.", "not_calculated": "The lines of 1 further sort of atom in or beside the species.", "substrate": {"about": "Its own lines are of a hole on one atom near the clean slab's middle, which is only 5 Å under its outermost atoms, moved by their initial-state shifts to the mean of that element's atoms there.", "binding_energy_eV": {"Zr 3d5/2": {"r²SCAN": 186.1, "HSE06": 186.12, "PBEsol": 185.78}, "O 1s": {"r²SCAN": 534.66, "HSE06": 534.63, "PBEsol": 534.83}}, "standard_deviation_of_those_atoms'_levels_in_r²SCAN_eV": {"Zr": 0.05, "O": 0.22}, "electronic_permittivity_in_the_slab's_middle_in_r²SCAN": 4.9, "change_of_the_vacuum_level_from_the_clean_face's_in_r²SCAN_eV": 1.35}, "lines": [{"line": "Hf 4f7/2", "atom": "Hf1", "which_is": "Hf in Cl2Hf, bonded to 2 Cl, and to 4 O of the surface", "atoms_like_it_with_itself": 1, "bond_lengths_ang": {"Cl": [2.36, 2.51], "surface O": [1.98, 1.99, 2.29, 2.31]}, "height_over_the_clean_face's_outermost_heavy_atom_ang": 1.0, "binding_energy_eV": {"r²SCAN": 20.48, "HSE06": 20.43, "PBEsol": 20.17}, "shifts": [{"from": "free HfCl4's Hf bonded to 4 Cl", "eV": {"r²SCAN": -3.79, "HSE06": -3.84, "PBEsol": -3.72}, "initial-state_part_in_r²SCAN_eV": -2.6, "final-state_part_in_r²SCAN_eV": -1.19}], "in_r²SCAN": {"bader_charge_without_and_with_the_hole_e": [2.51, 2.6], "species'_gain_of_bader_electrons_with_the_hole": 0.58, "correction_for_the_hole's_images_already_included_eV": 2.57}}, {"line": "Cl 2p3/2", "atom": "Cl2", "which_is": "Cl in Cl2Hf, bonded to Hf, and to Zr of the surface", "atoms_like_it_with_itself": 1, "bond_lengths_ang": {"Hf": [2.51], "surface Zr": [2.77]}, "height_over_the_clean_face's_outermost_heavy_atom_ang": 1.2, "binding_energy_eV": {"r²SCAN": 203.21, "HSE06": 203.19, "PBEsol": 203.26}, "shifts": [{"from": "free HfCl4's Cl bonded to Hf", "eV": {"r²SCAN": -2.92, "HSE06": -2.96, "PBEsol": -2.88}, "initial-state_part_in_r²SCAN_eV": -1.7, "final-state_part_in_r²SCAN_eV": -1.22}], "in_r²SCAN": {"bader_charge_without_and_with_the_hole_e": [-0.7, 0.04], "species'_gain_of_bader_electrons_with_the_hole": 0.23, "correction_for_the_hole's_images_already_included_eV": 2.57}}, {"line": "Cl 2p3/2", "atom": "Cl3", "which_is": "Cl in Cl2Hf, bonded to Hf", "atoms_like_it_with_itself": 1, "bond_lengths_ang": {"Hf": [2.36]}, "height_over_the_clean_face's_outermost_heavy_atom_ang": 3.1, "binding_energy_eV": {"r²SCAN": 202.76, "HSE06": 202.74, "PBEsol": 202.83}, "shifts": [{"from": "free HfCl4's Cl bonded to Hf", "eV": {"r²SCAN": -3.37, "HSE06": -3.41, "PBEsol": -3.31}, "initial-state_part_in_r²SCAN_eV": -2.43, "final-state_part_in_r²SCAN_eV": -0.94}], "in_r²SCAN": {"bader_charge_without_and_with_the_hole_e": [-0.67, 0.09], "species'_gain_of_bader_electrons_with_the_hole": 0.24, "correction_for_the_hole's_images_already_included_eV": 2.87}}, {"line": "O 1s", "atom": "O4", "which_is": "surface O bonded to H and 2 Zr, and to Hf of the species", "atoms_like_it_with_itself": 1, "bond_lengths_ang": {"H": [0.97], "Zr": [2.19, 2.57], "species Hf": [2.31]}, "height_over_the_clean_face's_outermost_heavy_atom_ang": -0.2, "binding_energy_eV": {"r²SCAN": 536.12, "HSE06": 536.09, "PBEsol": 536.16}, "shifts": [{"from": "the substrate's own line", "eV": {"r²SCAN": 1.46, "HSE06": 1.46, "PBEsol": 1.33}, "initial-state_part_in_r²SCAN_eV": 0.48, "final-state_part_in_r²SCAN_eV": 0.98}], "in_r²SCAN": {"bader_charge_without_and_with_the_hole_e": [-1.31, -0.88], "correction_for_the_hole's_images_already_included_eV": 2.41}}, {"line": "Zr 3d5/2", "atom": "Zr5", "which_is": "surface Zr bonded to 6 O, and to Cl of the species", "atoms_like_it_with_itself": 1, "bond_lengths_ang": {"O": [2.03, 2.03, 2.09, 2.12, 2.25, 2.33], "species Cl": [2.77]}, "height_over_the_clean_face's_outermost_heavy_atom_ang": -1.6, "binding_energy_eV": {"r²SCAN": 185.83, "HSE06": 185.83, "PBEsol": 185.53}, "shifts": [{"from": "the substrate's own line", "eV": {"r²SCAN": -0.27, "HSE06": -0.29, "PBEsol": -0.25}, "initial-state_part_in_r²SCAN_eV": -0.35, "final-state_part_in_r²SCAN_eV": 0.08}], "in_r²SCAN": {"bader_charge_without_and_with_the_hole_e": [2.64, 2.69], "correction_for_the_hole's_images_already_included_eV": 2.28}}, {"line": "O 1s", "atom": "O6", "which_is": "surface O bonded to 3 Zr, and to Hf of the species", "atoms_like_it_with_itself": 1, "bond_lengths_ang": {"Zr": [2.14, 2.16, 2.25], "species Hf": [2.29]}, "height_over_the_clean_face's_outermost_heavy_atom_ang": -1.3, "binding_energy_eV": {"r²SCAN": 534.21, "HSE06": 534.2, "PBEsol": 534.41}, "shifts": [{"from": "the substrate's own line", "eV": {"r²SCAN": -0.45, "HSE06": -0.43, "PBEsol": -0.42}, "initial-state_part_in_r²SCAN_eV": -0.51, "final-state_part_in_r²SCAN_eV": 0.06}], "in_r²SCAN": {"bader_charge_without_and_with_the_hole_e": [-1.35, -0.83], "correction_for_the_hole's_images_already_included_eV": 2.35}}, {"line": "O 1s", "atom": "O7", "which_is": "surface O bonded to Zr, and to Hf of the species", "atoms_like_it_with_itself": 2, "bond_lengths_ang": {"Zr": [1.94], "species Hf": [1.99]}, "height_over_the_clean_face's_outermost_heavy_atom_ang": 0.7, "binding_energy_eV": {"r²SCAN": 533.24, "HSE06": 533.19, "PBEsol": 533.48}, "shifts": [{"from": "the substrate's own line", "eV": {"r²SCAN": -1.42, "HSE06": -1.44, "PBEsol": -1.35}, "initial-state_part_in_r²SCAN_eV": -1.47, "final-state_part_in_r²SCAN_eV": 0.05}], "in_r²SCAN": {"bader_charge_without_and_with_the_hole_e": [-1.19, -0.73], "range_of_the_like_atoms'_initial-state_shifts_from_this_one_eV": [0.0, 0.29], "correction_for_the_hole's_images_already_included_eV": 2.47}}], "agreement_of_the_functionals": {"shifts_whose_sign_they_agree_on": 7, "shifts_whose_sign_they_disagree_on": 0, "their_mean_span": "0.09 eV, or 4% of the shifts' mean size"}, "clean_face's_top_atoms'_binding_energies_in_r²SCAN_eV": ["O bonded to H and 2 Zr, 0.0 Å deep: 535.68", "O bonded to H and 2 Zr, 0.3 Å deep: 536.22", "Zr bonded to 7 O, 1.2 Å deep: 186.55", "O bonded to 3 Zr, 1.2 Å deep: 534.07", "Zr bonded to 6 O, 1.7 Å deep: 185.88", "O bonded to 4 Zr, 2.6 Å deep: 534.58", "Zr bonded to 7 O, 2.0 Å deep: 186.24", "O bonded to 3 Zr, 1.8 Å deep: 534.34", "O bonded to 3 Zr, 2.8 Å deep: 534.17"], "structure": {"about": "In Å, with z along the outward normal. The atoms with lines are numbered, and the rest of the species and the slab's nearest atoms follow.", "cell_ang": [[11.97, 0.0, 0.0], [-4.981, 11.115, 0.0], [0.0, 0.0, 24.0]], "atoms": ["Hf1 0.00 0.00 0.00", "Cl2 -1.06 2.26 0.22", "Cl3 0.64 -0.82 2.12", "O4 0.41 -1.96 -1.15", "Zr5 -1.48 2.28 -2.52", "O6 -0.30 0.39 -2.24", "O7 -1.73 -0.95 -0.28", "H 0.01 -2.59 -0.54", "Zr -1.79 -1.15 -2.21", "O 1.69 0.81 -0.64", "O -1.47 1.94 -4.53", "O -1.86 4.26 -2.31", "O -2.79 0.74 -2.01", "O 0.56 2.83 -2.61", "Zr 1.74 1.03 -2.56", "Zr 1.18 -2.92 -2.96", "O -3.62 2.78 -3.29", "O -0.59 -2.02 -3.76", "H 0.39 4.57 -0.61", "O 2.99 -2.92 -1.90", "O -0.14 -4.46 -2.50", "O 2.11 -0.93 -3.31", "H -3.31 6.58 -0.47", "O -2.79 -3.12 -1.98", "O 1.28 0.99 -4.94", "Zr -3.23 2.87 -5.37", "Zr -4.53 0.78 -2.97", "Zr -3.91 4.83 -2.65"]}, "run_times": ["the ground state of a slab in VASP, in PBEsol and then r²SCAN and then HSE06, with its answer to a field (127 atoms): 4,520 s on 16 vCPUs (AMD EPYC).", "a core hole of a slab in VASP, in PBEsol and then r²SCAN and then HSE06, 7 runs (127 atoms): 2,115 to 3,547 s each on 16 vCPUs (AMD EPYC, Intel Xeon)."]}